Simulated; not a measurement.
{"formula": "La4IrPt", "space_group": "C2/c", "property": "electric field gradients and quadrupole couplings", "method": {"name": "r²SCAN", "program": "dft", "known_error": "These runs use's own PAW data, which differ from the ground state's."}, "notes": ["The gradients are for atoms at rest. Vzz is the tensor's principal value of largest size. A coupling is the size of eQVzz/h, for the isotope's tabulated quadrupole moment Q (Stone, IAEA, INDC(NDS)-0833, 2021). A site's number counts its element's sites in the structure's order.", "Spin–orbit coupling is left out, which can move the gradients at and beside Ir and Pt. In our tests it moved some heavy elements' by next to nothing, and Bi's in Bi₂Se₃ by over half.", "We haven't compared a gradient at Pt with measurement, so the known error doesn't cover it."], "caution": "Some of these results are doubtful; see the notes after them.", "values": {"sites": {"La1": {"Vzz_1e21_V_per_m2": -4.24, "asymmetry": 0.34, "isotope": "139La", "quadrupole_coupling_size_MHz": 21.1, "highest_NQR_line_MHz": 4.47}, "La2": {"Vzz_1e21_V_per_m2": -9.91, "asymmetry": 0.63, "isotope": "139La", "quadrupole_coupling_size_MHz": 49.3, "highest_NQR_line_MHz": 10.1}, "Ir": {"Vzz_1e21_V_per_m2": -33.2, "asymmetry": 0.62, "Vzz_axis": "at 89° to its shortest bond (to La)", "isotope": "191Ir", "quadrupole_coupling_size_MHz": 655, "highest_NQR_line_MHz": 348}, "Pt": {"Vzz_1e21_V_per_m2": 24.5, "asymmetry": 0.81}}}, "structure": {"cell": {"a": 8.673, "b": 15.168, "c": 7.261, "beta": 126.47}, "sites": [["La", "8f", 0.2279, 0.2132, 0.2284], ["La", "8f", 0.246, 0.0359, 0.7497], ["Ir", "4e", 0, 0.0942, 0.25], ["Pt", "4e", 0, 0.5984, 0.25]], "relaxed_in": "r²SCAN", "starting_structure": "a calculated one from the Alexandria database"}, "ground_state": {"method": "r²SCAN", "program": "dft", "energy_above_hull_meV_per_atom": 45, "magnetic_order": "none"}, "notes_on_the_results": {"notes": ["By Löwdin's projections in the DFT code, Ir's d orbitals hold 8.06 electrons, and dxy + dx²−y² − (dxz + dyz)/2 − dz² is −0.07, with z along the axis of Vzz. These counts move charge from anions to cations, so they compare only between sites with like neighbours, and to about 0.03 electron. A positive imbalance makes Vzz more positive, but uneven p orbitals, which aren't counted, often outweigh it.", "The gradient at Pt is what is left of large parts that cancel.", "The gradient at Ir is less sure than the known error says.", "At La1, La2 and Pt, a coarser mesh of k-points may change the gradient by up to a quarter, or by 0.04 × 10²¹ V/m² where it is small.", "Where the asymmetry is near 1, Vzz's sign and axis say little.", "The remaining notes are on the crystal's structure and ground state.", "Another structure of this formula, one from Alexandria in space group P2/m, lies 25 meV per atom below the crystal."]}, "run_times": {"this_property": ["r²SCAN single point with electric field gradients (12 atoms, 540 k-points): 52 s on 16 vCPUs (Intel Xeon).", "r²SCAN single point with electric field gradients on a coarser k-mesh as a check (12 atoms, 245 k-points): 67 s on 4 vCPUs (Intel Xeon).", "r²SCAN single point (12 atoms, 245 k-points): 34 s on 16 vCPUs (Intel Xeon).", "Together these used 27 vCPU-minutes."]}}